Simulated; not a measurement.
{"film": "amorphous In–Ga–Zn oxide (In:Ga:Zn = 3:1:2)", "defect": "one H in an oxygen vacancy", "method": "Plane-wave PAW DFT in VASP 6.6.1, with the potentials In_d, Ga_d_GW, Zn, O and H, at 450 eV, in a periodic amorphous cell of about 72 metal atoms, made self-consistent at the one k-point (¼, ¼, ¼). Each run begins with a rough one in PBEsol, which in a charged cell gives a BRMIX warning, as it starts from neutral atoms. Every run is a single point at a structure that r²SCAN relaxed in our DFT code, in a cell that a learned potential had quenched. A defect's structure is a minimum from a search about one site. It needn't be the lowest there, nor its charge the stable one. The cell has one defect for about 100 O, and a uniform background cancels any charge. Its O are matched to the perfect film's by the least movement, which also names any vacant site, and a distance from the defect is from the nearest of that site and its H. r²SCAN and LAK are meta-GGAs, and HSE06 is a screened hybrid. A quadrupole coupling, as NMR sees it, is C_Q = eQV_zz/h, where V_zz is the largest principal value in size of the electric field gradient at the nucleus, with the atoms at rest and no spin. η is that tensor's asymmetry, from 0 to 1, and near 1 the sign of C_Q means little. Q is 2.85783 for ²H, −25.58 for ¹⁷O, 772 for ¹¹⁵In, 107 for ⁷¹Ga and 122 for ⁶⁷Zn, in mb (Pyykkö, Mol. Phys. 116, 1328, 2018), the last good to 8%. The cores are frozen, so their polarisation is left out. The atoms described are any H, any hydroxyl's O, the nearest metal to any H on metal and, where electrons are trapped, the nearby metal or pair of metals whose spheres gain most s electrons in r²SCAN. Beside an H, those must also match the metals that hold the electrons in our DFT code. If that leaves no O or no metal, the most changed one is added, which is that within 4 Å whose 1s level the defect moves most, up or down. In, Ga and Zn count as bonded to O within 2.65, 2.35 and 2.5 Å, and to H within 2.45, 2.2 and 2.25, and H to O within 1.3.", "film's_making": "The film is modelled by 7 cubic, periodic and stoichiometric cells of 168 atoms, with no surface and no hydrogen of their own. A learned potential cooled each from a melt, at 10 K/ps from 1,900 to 700 K, at no pressure. 1 more of this film's cells was dropped for beginning to crystallise. r²SCAN relaxed the cells to zero pressure, though a cube keeps a shear stress of about 1 GPa, and aged them: it put a vacancy (neutral, and +2) or a proton at each O, or a hydride beside each metal atom, relaxed, undid that and relaxed again, and kept any form that was over 0.04 eV lower with no O–O or metal–metal bond. A wider search can still find lower ones. A sputtered or ALD film isn't made so, and its structure may differ.", "known_errors": "Against PySCF's r²SCAN with all electrons in 11 small molecules, the gradients at In, Ga and Zn were on average 10 to 12% too small with the usual potentials, and 2 to 4% with semicore ones, which free the next s and p shells. With either they were about 4% too small at O, and 3% too large at H. In four cells of amorphous InGaZnO₄, semicore potentials raised In's by 10%, Ga's by 9% and Zn's by 4%. No value here is corrected for that. In five defects' cells with the usual potentials, a cutoff of 600 eV or four k-points moved an element's in r²SCAN by under 1% on average. No larger cell was tried, and no second code has repeated a film.", "lab_check": "Against seven measured couplings of Zn, Ga and O in crystalline oxides and hydroxides, r²SCAN's median miss was 20%, which misses our bar of 15%, LAK's 20% and HSE06's 18%. r²SCAN's were 20 to 26% too small at three Ga, 43% at the one Zn, and up to 17% too large at three O. With semicore potentials, which we tried afterwards, its median miss was 18%. We found none at In or H, or in a film.", "series": "Quadrupole couplings: single H atoms in oxygen vacancies in amorphous In–Ga–Zn oxide (In:Ga:Zn = 3:1:2)", "cell": {"name": "cell 3, site 132", "atoms_with_no_defect": "In36 Ga12 Zn24 O96", "side_Å": 13.04, "film's_density_g/cm³": 6.19}, "charge": "−1", "hydrogen_is": "H on metal", "metals_about_the_vacant_site_in_the_perfect_film": "In2Zn2", "atoms_within_4_Å_of_the_defect_or_described_below,_by_their_numbers_in_this_cell,_xyz_in_Å": "the vacant site: -0.61 2.44 -3.16; H 167: 0.00 0.00 0.00; In 28: -0.20 2.20 -4.35; Zn 62: 0.66 -0.74 -1.35; In 33: -1.59 2.01 -1.85; In 2: -1.42 0.01 1.21; O 85: 0.54 2.08 -0.83; O 111: 0.89 -2.43 -0.28; O 113: 1.74 2.90 -4.24; Zn 52: 0.87 2.26 1.11; O 73: -2.20 -1.68 0.16; O 107: -0.06 -1.04 2.58; O 81: -1.43 3.92 -0.94; In 21: 0.61 4.17 -1.26; O 160: -2.64 1.19 -0.17; O 86: -0.57 0.20 -5.05; O 159: 2.02 0.30 -2.20; Zn 56: 1.16 -2.24 1.62; O 115: -0.48 1.74 2.41; Zn 58: -0.99 -2.76 -0.82; O 101: -2.75 0.22 -2.71; O 136: -0.51 -1.89 -2.57; Ga 37: 2.51 1.74 -1.11; O 129: 2.74 1.62 0.83; O 158: -0.34 2.52 -6.48; O 102: 0.12 5.74 -2.55; O 97: -4.01 2.83 -2.74; O 135: -0.61 5.08 -5.58; Zn 68: 0.68 0.43 3.62; Zn 59: -1.67 -1.06 -4.00; O 126: 2.60 3.60 -1.49; O 82: -3.26 1.70 -5.81; In 17: -3.66 -0.61 -0.97; In 26: -4.14 1.18 -4.05; O 74: -2.76 -1.02 2.64; Zn 61: 3.12 1.54 -4.14", "about_this_form": ["A wider search in r²SCAN has since found a lower form at this site and charge.", "Its H is bonded as at charge +1, and metals nearby trap the two further electrons. Except in Ga-rich films with no In, such forms nearly always lie over their site's form at +1 in HSE06, even with the Fermi level at the conduction edge."], "nuclei": [{"nucleus": "²H of atom 167", "is": "an H on metal", "neighbours_(and_how_many_O_each_metal_has)": "Zn at 1.67 Å (3 O), In at 1.87 Å (5 O); nearest O at 2.31 and 2.60 Å", "C_Q_MHz": {"r²SCAN": 0.076, "LAK": 0.077, "HSE06": 0.079}, "η": {"r²SCAN": 0.15, "LAK": 0.16, "HSE06": 0.16}}, {"nucleus": "¹⁷O of atom 85", "is": "the most changed O within 4 Å", "neighbours_(and_how_many_O_each_metal_has)": "Zn at 1.98 Å (4 O), Ga at 2.01 Å (5 O), In at 2.14 Å (5 O), In at 2.37 Å (4 O)", "from_the_defect_Å": 2.31, "in_the_perfect_film": "Zn at 1.96 Å (4 O), Zn at 2.03 Å (5 O), In at 2.16 Å (6 O), In at 2.23 Å (5 O)", "moved_from_there_Å": 1.54, "in_the_perfect_film_in_r²SCAN": {"C_Q_MHz": -2.13, "η": 0.76}, "C_Q_MHz": {"r²SCAN": -2.13, "LAK": -2.07, "HSE06": -2.12}, "η": {"r²SCAN": 0.42, "LAK": 0.53, "HSE06": 0.36}}, {"nucleus": "⁶⁷Zn of atom 62", "is": "the nearest metal to an H on metal", "neighbours": "O at 1.91, 2.01 and 2.05 Å; H at 1.67 Å; nearest metal Zn at 2.66 Å", "from_the_defect_Å": 1.67, "in_the_perfect_film": "O at 1.96, 1.96, 1.98 and 2.07 Å; nearest metal Zn at 2.72 Å", "moved_from_there_Å": 0.14, "in_the_perfect_film_in_r²SCAN": {"C_Q_MHz": 19.2, "η": 0.78}, "C_Q_MHz": {"r²SCAN": -21.6, "LAK": -21.8, "HSE06": -22.3}, "η": {"r²SCAN": 0.95, "LAK": 0.99, "HSE06": 0.92}}, {"nucleus": "¹¹⁵In of atom 28", "is": "a metal with a share of the trapped electrons", "neighbours": "O at 2.06, 2.15 and 2.16 Å; nearest metal In at 2.87 Å", "from_the_defect_Å": 1.28, "in_the_perfect_film": "O at 2.06, 2.07, 2.07, 2.10 and 2.24 Å; nearest metal Zn at 2.98 Å", "moved_from_there_Å": 0.88, "s_electrons_gained_in_r²SCAN": 0.15, "in_the_perfect_film_in_r²SCAN": {"C_Q_MHz": 269, "η": 0.76}, "C_Q_MHz": {"r²SCAN": 379, "LAK": 379, "HSE06": 398}, "η": {"r²SCAN": 0.51, "LAK": 0.57, "HSE06": 0.53}}, {"nucleus": "¹¹⁵In of atom 33", "is": "a metal with a share of the trapped electrons", "neighbours": "O at 2.12, 2.14, 2.30 and 2.37 Å; nearest metal In at 2.87 Å", "from_the_defect_Å": 1.69, "in_the_perfect_film": "O at 2.04, 2.08, 2.17, 2.19 and 2.23 Å; nearest metal Zn at 3.05 Å", "moved_from_there_Å": 0.39, "s_electrons_gained_in_r²SCAN": 0.07, "in_the_perfect_film_in_r²SCAN": {"C_Q_MHz": 374, "η": 0.82}, "C_Q_MHz": {"r²SCAN": 373, "LAK": 375, "HSE06": 393}, "η": {"r²SCAN": 0.47, "LAK": 0.52, "HSE06": 0.49}}], "other_atoms_within_4_Å": {"columns": "the atom (and its neighbours), its distance from the defect in Å, C_Q in MHz in the perfect film in r²SCAN, the same here in r²SCAN, LAK and HSE06, and η here in r²SCAN", "rows": ["In 2 (5 O and 1 H, was 6 O) 1.87 168 114 111 121 0.35", "O 111 (Zn4) 2.60 0.65 1.08 1.00 1.14 0.54", "O 113 (In2Zn, was In3Zn) 2.63 -2.33 5.29 4.93 5.48 0.42", "Zn 52 (4 O, was 5 O) 2.66 -27.5 -14.5 -14.8 -15.3 0.26", "O 73 (In2GaZn) 2.77 1.36 1.43 1.41 1.42 0.51", "O 107 (In2Zn2) 2.78 0.77 0.78 0.74 0.79 0.79", "O 81 (In2Zn, was In2Zn2) 2.79 -3.16 5.26 4.78 5.50 0.52", "In 21 (5 O) 2.84 174 436 431 457 0.32", "O 160 (In3Zn) 2.90 -2.75 3.28 3.10 3.44 0.94", "O 86 (In3Zn) 2.93 1.18 1.00 0.97 1.00 0.66", "O 159 (GaZn2) 3.00 -4.44 4.63 4.37 4.82 0.95", "Zn 56 (4 O) 3.00 -8.2 -10.3 -10.5 -10.7 0.37", "O 115 (InGaZn2) 3.01 -2.77 -2.72 -2.54 -2.87 0.45", "Zn 58 (4 O) 3.05 17.2 15.9 16.2 16.2 0.45", "O 101 (In3Zn) 3.11 -1.21 1.73 1.71 1.82 0.95", "O 136 (InZn3) 3.23 -2.54 -2.54 -2.46 -2.70 0.89", "Ga 37 (5 O, was 4 O) 3.25 -14.5 -15.5 -15.7 -16.2 0.24", "O 129 (InGaZn2) 3.29 -3.81 2.76 2.50 2.96 0.76", "O 158 (In2Ga) 3.34 4.68 4.93 4.51 5.19 0.57", "O 102 (InGaZn) 3.44 5.18 5.93 5.53 6.10 0.77", "O 97 (In2Zn) 3.45 2.90 2.79 2.49 3.02 0.51", "O 135 (Ga3) 3.58 6.15 5.89 5.53 6.07 0.21", "Zn 68 (4 O) 3.71 -26.3 -29.4 -29.7 -30.8 0.79", "Zn 59 (5 O) 3.76 13.0 9.2 9.5 9.5 0.67", "O 126 (In2Ga) 3.80 5.13 4.77 4.45 5.01 0.41", "O 82 (In3) 3.82 4.84 4.75 4.25 5.10 0.33", "In 17 (6 O) 3.84 -126 -161 -160 -170 0.23", "In 26 (6 O, was 5 O) 3.85 210 184 183 191 0.81", "O 74 (In3Ga) 3.95 -2.26 -2.02 -2.01 -1.99 0.84", "Zn 61 (4 O) 3.96 31.2 30.3 31.0 30.7 0.86"]}, "run_times": ["r²SCAN ground state, with core levels and field gradients, in VASP, 2 runs (168 atoms): 510 to 530 s each on 16 vCPUs (Intel Xeon).", "LAK ground state, with core levels and field gradients, in VASP (168 atoms): 815 s on 16 vCPUs (AMD EPYC).", "HSE06 ground state, with core levels and field gradients, in VASP (168 atoms): 4,709 s on 16 vCPUs (AMD EPYC)."]}